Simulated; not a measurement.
{"formula": "C11H9ClO4", "space_group": "P2_1", "property": "effective masses", "method": {"name": "r²SCAN+rVV10 without spin–orbit coupling or phonons, as the bare bands' conductivity masses, averaged over each edge's carriers at 300 K", "program": "The DFT code and BoltzTraP2 26.3.1"}, "notes": ["A carrier's mass is the harmonic mean over directions.", "The distance to the next band is the least at one k-point, among the states within 0.1 eV of the edge.", "Values are capped at 50 mₑ. A heavier mass is only rough, and the interpolation's noise can make it far too light.", "Coordinates of k are in the reciprocal axes of the conventional cell.", "The remaining notes are on the crystal's structure and ground state.", "In a crystal of molecules, the gap in r²SCAN+rVV10 was typically 35 to 45% narrower than by G₀W₀ in our tests."], "structure": {"cell": {"a": 3.7, "b": 11.009, "c": 11.633, "beta": 94.69}, "sites": [["C", "2a", 0.0393, 0, 0.1014], ["C", "2a", 0.0576, 0.3999, 0.8373], ["C", "2a", 0.0823, 0.5027, 0.0149], ["C", "2a", 0.1479, 0.263, 0.7003], ["C", "2a", 0.2613, 0.3056, 0.8891], ["C", "2a", 0.2857, 0.408, 0.0696], ["C", "2a", 0.3389, 0.9043, 0.6085], ["C", "2a", 0.4023, 0.0627, 0.4765], ["C", "2a", 0.3749, 0.3048, 0.0041], ["C", "2a", 0.4222, 0.8609, 0.7276], ["C", "2a", 0.3948, 0.4281, 0.1898], ["H", "2a", 0.0572, 0.6975, 0.3322], ["H", "2a", 0.0132, 0.5799, 0.0666], ["H", "2a", 0.1134, 0.0697, 0.4514], ["H", "2a", 0.2046, 0.0719, 0.1413], ["H", "2a", 0.3497, 0.2789, 0.6386], ["H", "2a", 0.3164, 0.5164, 0.2207], ["H", "2a", 0.5263, 0.0017, 0.4173], ["H", "2a", 0.463, 0.731, 0.9586], ["H", "2a", 0.5292, 0.1517, 0.4774], ["O", "2a", 0.024, 0.8764, 0.276], ["O", "2a", 0.1766, 0.8455, 0.5323], ["O", "2a", 0.3228, 0.2198, 0.8077], ["O", "2a", 0.4625, 0.0174, 0.5928], ["Cl", "2a", 0.2646, 0.7157, 0.7494]], "relaxed_in": "r²SCAN+rVV10", "starting_structure": "a measured one from the Crystallography Open Database"}, "values": {"electron_mass_mₑ": 7.7, "electron_masses_by_direction_mₑ": {"along a": 3.1, "normal to the ab plane": 22, "along b": 42}, "electron_density_of_states_mass_mₑ": 8.9, "effective_density_of_conduction_states_at_300_K_per_cm3": 6.7e+20, "conduction_bottom_at": "zone-boundary point k = (0, 0, 0.5)", "distance_to_the_next_conduction_band_eV": 0.0, "hole_mass_mₑ": 6.8, "hole_masses_by_direction_mₑ": {"along a": 2.5, "along b": 31, "normal to the ab plane": "over 50"}, "hole_density_of_states_mass_mₑ": 6.5, "effective_density_of_valence_states_at_300_K_per_cm3": 4.2e+20, "valence_top_at": "zone-boundary point k = (0, 0, 0.5)", "distance_to_the_next_valence_band_eV": 0.0}, "ground_state": {"method": "r²SCAN+rVV10", "program": "dft", "energy_above_hull_meV_per_atom": 302, "magnetic_order": "none"}, "notes_on_the_results": {"notes": ["Holes, whose edge lies at the zone-boundary point k = (0, 0, 0.5): 2.55 mₑ along a, 30.7 along b and 56 normal to the ab plane, with a harmonic mean of 6.79. Their density-of-states mass, with all bands and valleys, is 6.52 mₑ. At the edge's own wavevector, the next band lies 0.06 eV lower. Among the states within 0.1 eV of the edge, that vertical distance falls to zero.", "The remaining notes are on the crystal's structure and ground state.", "Its volume ends 8% smaller than in the measured structure from which it began. The calculation leaves out thermal and zero-point expansion."], "on_the_method": {"known_error": "We have no test on crystals of molecules or on bands as narrow as its electrons' and holes', whose masses depend strongly on the functional, and whose real carriers often hop as small polarons."}}, "run_times": {"this_property": ["r²SCAN+rVV10 single point with band energies, 5 runs (50 atoms, 24 k-points): from 8 s (bands at 1 k-point) to 59 s (bands at 320 k-points) on 16 vCPUs (AMD EPYC), summing to 2.9 min.", "BoltzTraP2, band interpolation and Boltzmann transport (50 atoms, 4 bands, 129 irreducible k-points): 3 s on 4 vCPUs (AMD EPYC).", "Together these used 46 vCPU-minutes."]}}